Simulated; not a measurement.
{"material": "amorphous SiO₂/largely crystalline HfO₂ with an oxide layer of 50% Sm and 50% Te", "family": "dipole layers between amorphous silica and largely crystalline hafnia", "design": {"dopant": "Sm", "codopant": "Te", "share": 50}, "added_cations_1e14_per_cm2": {"Sm": 3.63, "Te": 3.63}, "method": "Learned potentials made this structure. NEP89 quenched the two films, and PET-MAD relaxed them, and then, with every mass set to 25 u, melted the middle of the stack at 5000 K, held it at 3200 K for 4.5 ps, cooled it to 1400 K in 9 ps and then to 100 K, and relaxed it. r²SCAN in our DFT code at 500 eV (PAW, Γ point, dipole correction) then relaxed it for up to 12 steps, towards 0.12 eV/Å. Atoms tagged 0 stayed where the potentials put them, and those tagged 2 moved as one body. The undoped stacks' and crystalline oxides' values were calculated beforehand in our DFT code, with the same PAW files. A threshold shift is the vacuum step of a blank, which is the same stack with a layer of HfO₂, less this stack's. The learned potential is poor for open 4f shells, so it melted Y in place of Sm, and only the DFT relaxation tells the two apart. There Sm is trivalent, with its 4f electrons held in the core, so their levels are left out of the gap.", "check_against_measurements": "This method missed its check: for six elements, differences between mean shifts were 0.32 V off, where 0.25 was allowed and predicting no change gives 0.44. That supports a large change's direction, and not its size. The other quantities are unchecked. No measured shift was compared for Sm. No measured shift was compared for Te.", "limits": "There is no silicon channel, gate metal or fixed charge, and the layer was put at the interface by hand. The potentials have no explicit long-range electrostatics. PET-MAD's energies favour large dipoles more than r²SCAN's do, so it probably exaggerates differences between layers. The slab's free faces can set its gap. The melt's height is fixed by an assumed volume for each oxide, which the added thickness mostly repeats.", "note": "This is one small glass. Its step scatters from glass to glass by 0.6 to 1.2 V, depending on the layer, so only the mean of many is a prediction. A state's shares are as our DFT code divides it among the atoms, and another division would give other shares.", "caution": "Some of these results are doubtful; see the notes after them.", "zero_of_the_shifts": "The blank only adds HfO₂ to HfO₂, which should shift nothing, yet its vacuum step lies 0.26 ± 0.05 V from that of the stack with no layer, for an unknown cause. So the zero of these shifts is unsure by about that much, and those from the blank were mostly more negative than the measured ones.", "threshold_shift_of_all_cells_V": {"mean": -0.492, "standard_error": 0.078, "cells": 128, "mean_from_the_stack_with_no_layer": -0.228}, "r2SCAN": {"vacuum_step_hafnia_less_silica_eV": -1.39, "slab_gap_eV": 3.537, "highest_filled_state_shares": {"O": 0.93, "Si": 0.0, "Hf": 0.05, "Te": 0.02, "Sm": 0.0}, "lowest_empty_state_shares": {"O": 0.48, "Si": 0.01, "Hf": 0.03, "Te": 0.46, "Sm": 0.03}, "threshold_shift_V": -0.071, "largest_force_left_eV_per_angstrom": 0.107, "dopants": {"Sm": {"effective_coordination_number": 5.83, "oxygen_bond_angstrom": 2.357, "share_of_its_oxygens_on_Si": 0.32, "share_of_its_oxygens_on_Hf": 0.68}, "Te": {"effective_coordination_number": 3.1, "oxygen_bond_angstrom": 1.919, "share_of_its_oxygens_on_Si": 0.31, "share_of_its_oxygens_on_Hf": 0.62}}, "Si_O_Si_bridges": 41, "oxygens_on_one_Si": 14, "O_O_bonds": 0}, "structure_from_the_learned_potentials": {"cell_angstrom": [10.5, 10.5, 30.0], "elements": "O Si O O O O O O O O O O O Si Si Si O O Si Si O O O O Si Si O Si Si O Si O Si O O O O Si O Si Si O O O Si O O O O O Si O O O O O O O Si O Si O Si O O Si Si Si Si O O O Hf O O Hf Hf O O O O O O O O O O O O Hf O O O Hf O Hf O O O O O O Hf O Hf O O Hf Hf Hf O O Hf O O O Hf Hf O O O O Hf O Hf Hf O Hf O Hf O Hf O O Hf Hf O O O Hf O O O Hf O O Te Te O O Sm Sm O O O O O O Sm Sm O Te O Te O O", "tags": "0110011100010000110011011111000110010011100000101001011000011110001100111112112222211121222111121121222111221121222211221121212211222112221112121111111111111111111111", "positions_angstrom": [[9.02, 7.674, 6.2], [9.381, 10.097, 13.964], [5.566, 8.206, 12.262], [6.569, 7.898, 8.81], [5.704, 0.952, 7.852], [1.533, 3.412, 11.525], [0.544, 10.234, 14.109], [2.674, 1.601, 9.938], [7.184, 9.766, 6.262], [5.627, 4.313, 5.634], [6.888, 3.154, 7.519], [4.688, 7.48, 14.816], [9.786, 10.264, 6.16], [10.114, 6.482, 6.538], [3.222, 9.884, 6.48], [6.782, 3.162, 5.89], [8.87, 8.59, 13.872], [9.756, 6.004, 12.556], [4.653, 4.762, 6.9], [9.652, 3.538, 6.174], [5.594, 6.174, 10.51], [0.857, 7.158, 10.715], [3.261, 10.345, 8.032], [5.751, 2.744, 9.882], [4.646, 7.037, 11.502], [2.061, 7.874, 9.889], [1.782, 9.477, 9.876], [9.916, 6.507, 11.032], [9.175, 4.836, 8.796], [6.327, 1.685, 5.4], [5.993, 0.391, 6.328], [7.653, 9.898, 10.524], [1.501, 1.079, 13.894], [0.166, 2.249, 6.033], [3.303, 5.57, 6.475], [8.834, 0.432, 15.315], [5.41, 5.811, 7.866], [2.508, 6.942, 6.892], [6.476, 1.241, 11.889], [5.645, 2.588, 11.487], [7.919, 8.634, 9.552], [2.224, 7.022, 8.485], [3.272, 8.268, 6.4], [9.987, 6.098, 8.13], [8.67, 9.215, 6.69], [1.891, 0.118, 5.859], [8.753, 7.514, 10.445], [4.352, 3.371, 7.736], [6.296, 3.831, 12.264], [10.084, 5.055, 5.728], [0.534, 0.724, 6.562], [9.81, 4.939, 10.306], [1.067, 7.062, 6.181], [0.531, 2.369, 14.104], [3.973, 6.139, 12.67], [8.748, 9.251, 8.312], [8.274, 3.358, 5.319], [9.363, 3.619, 7.758], [5.638, 2.512, 8.325], [1.818, 7.093, 17.446], [7.959, 0.773, 11.364], [4.83, 0.643, 16.65], [4.044, 6.028, 14.287], [4.597, 10.316, 5.76], [0.81, 0.624, 8.192], [6.348, 6.304, 9.065], [2.566, 2.222, 11.447], [4.035, 1.744, 15.739], [2.168, 0.381, 9.082], [7.698, 5.417, 9.06], [4.09, 2.51, 11.904], [3.469, 7.724, 10.674], [1.925, 4.95, 20.612], [1.362, 9.582, 19.101], [7.351, 8.724, 20.962], [1.995, 0.738, 24.249], [0.881, 7.669, 19.526], [8.954, 3.541, 18.819], [3.744, 7.137, 24.68], [3.744, 9.944, 24.621], [7.243, 9.946, 24.629], [7.246, 1.887, 24.679], [3.745, 4.694, 24.626], [9.174, 8.794, 18.864], [7.549, 2.85, 15.989], [6.064, 3.621, 18.352], [8.985, 4.741, 22.673], [0.026, 2.004, 17.085], [8.994, 7.462, 22.865], [8.994, 0.74, 24.251], [5.493, 9.989, 22.667], [1.765, 4.096, 18.733], [5.231, 1.49, 19.511], [4.12, 3.18, 18.817], [9.689, 4.765, 16.092], [1.995, 5.988, 24.253], [2.39, 1.633, 19.113], [10.49, 5.935, 20.005], [8.984, 9.989, 22.667], [9.9, 0.896, 19.504], [7.243, 4.696, 24.634], [5.494, 4.74, 22.672], [5.496, 0.739, 24.253], [7.329, 5.505, 14.949], [8.866, 4.758, 20.531], [3.696, 9.884, 20.557], [3.744, 1.885, 24.679], [0.246, 3.325, 23.153], [9.567, 2.913, 15.446], [0.38, 2.545, 18.985], [1.992, 4.736, 22.671], [0.247, 3.528, 20.921], [3.747, 8.574, 23.15], [1.996, 2.21, 22.861], [5.495, 7.462, 22.868], [1.992, 9.985, 22.666], [5.729, 10.165, 20.5], [7.388, 7.826, 18.829], [0.242, 9.944, 24.619], [0.246, 7.137, 24.679], [3.589, 3.799, 20.681], [0.063, 8.616, 21.092], [0.245, 8.574, 23.149], [2.6, 6.018, 15.048], [7.245, 3.33, 23.156], [7.236, 2.229, 19.274], [7.246, 7.138, 24.681], [3.746, 3.325, 23.153], [3.933, 5.208, 17.802], [6.584, 3.814, 14.212], [0.246, 1.885, 24.678], [8.993, 5.991, 24.256], [5.497, 2.212, 22.867], [2.461, 6.798, 20.203], [9.065, 9.947, 20.627], [5.496, 5.99, 24.257], [8.995, 2.213, 22.865], [0.244, 4.695, 24.624], [10.318, 8.07, 16.014], [6.72, 0.89, 15.958], [7.433, 3.404, 20.978], [1.995, 7.459, 22.863], [7.589, 7.158, 17.026], [7.244, 8.579, 23.153], [2.82, 1.16, 14.838], [2.005, 0.987, 12.373], [2.337, 5.087, 16.881], [6.353, 8.101, 14.041], [6.274, 9.853, 14.62], [3.47, 2.849, 16.792], [9.844, 10.364, 17.344], [7.597, 4.978, 17.226], [1.537, 10.018, 16.693], [8.879, 0.414, 12.679], [7.652, 5.953, 19.476], [8.773, 1.989, 10.717], [8.619, 3.398, 13.718], [5.814, 9.015, 18.898], [9.934, 3.337, 11.974], [9.22, 6.509, 14.648], [7.631, 0.789, 17.751], [1.659, 8.365, 15.851], [7.452, 0.745, 20.644], [3.046, 10.348, 18.811], [4.836, 4.737, 14.722], [5.374, 2.157, 14.832]]}, "structure_after_r2SCAN": {"cell_angstrom": [10.5, 10.5, 30.0], "elements": "O Si O O O O O O O O O O O Si Si Si O O Si Si O O O O Si Si O Si Si O Si O Si O O O O Si O Si Si O O O Si O O O O O Si O O O O O O O Si O Si O Si O O Si Si Si Si O O O Hf O O Hf Hf O O O O O O O O O O O O Hf O O O Hf O Hf O O O O O O Hf O Hf O O Hf Hf Hf O O Hf O O O Hf Hf O O O O Hf O Hf Hf O Hf O Hf O Hf O O Hf Hf O O O Hf O O O Hf O O Te Te O O Sm Sm O O O O O O Sm Sm O Te O Te O O", "tags": "0110011100010000110011011111000110010011100000101001011000011110001100111112112222211121222111121121222111221121222211221121212211222112221112121111111111111111111111", "positions_angstrom": [[9.02, 7.674, 6.2], [9.332, 9.888, 13.965], [5.481, 8.056, 12.416], [6.569, 7.898, 8.81], [5.704, 0.952, 7.852], [1.637, 3.359, 11.671], [0.494, 10.017, 14.102], [2.655, 1.59, 9.964], [7.184, 9.766, 6.262], [5.627, 4.313, 5.634], [6.888, 3.154, 7.519], [4.618, 7.108, 14.885], [9.786, 10.264, 6.16], [10.114, 6.482, 6.538], [3.222, 9.884, 6.48], [6.782, 3.162, 5.89], [8.775, 8.396, 13.946], [9.756, 5.913, 12.533], [4.653, 4.762, 6.9], [9.652, 3.538, 6.174], [5.598, 6.16, 10.517], [0.854, 7.139, 10.72], [3.261, 10.345, 8.032], [5.746, 2.701, 9.89], [4.604, 6.932, 11.544], [2.066, 7.855, 9.899], [1.802, 9.46, 9.869], [9.921, 6.47, 11.027], [9.175, 4.836, 8.796], [6.327, 1.685, 5.4], [5.993, 0.391, 6.328], [7.618, 9.814, 10.53], [1.481, 0.831, 13.895], [0.166, 2.249, 6.033], [3.303, 5.57, 6.475], [8.774, 0.223, 15.309], [5.41, 5.811, 7.866], [2.508, 6.942, 6.892], [6.491, 1.14, 11.902], [5.674, 2.487, 11.486], [7.929, 8.595, 9.539], [2.224, 7.022, 8.485], [3.272, 8.268, 6.4], [9.987, 6.098, 8.13], [8.67, 9.215, 6.69], [1.891, 0.118, 5.859], [8.762, 7.474, 10.436], [4.352, 3.371, 7.736], [6.371, 3.703, 12.268], [10.084, 5.055, 5.728], [0.534, 0.724, 6.562], [9.837, 4.911, 10.281], [1.067, 7.062, 6.181], [0.565, 2.138, 14.197], [3.922, 5.948, 12.647], [8.748, 9.251, 8.312], [8.274, 3.358, 5.319], [9.363, 3.619, 7.758], [5.638, 2.512, 8.325], [1.839, 6.866, 17.575], [7.966, 0.657, 11.376], [4.744, 0.646, 16.854], [3.984, 5.691, 14.254], [4.597, 10.316, 5.76], [0.81, 0.624, 8.192], [6.348, 6.304, 9.065], [2.601, 2.122, 11.51], [3.986, 1.512, 15.686], [2.168, 0.381, 9.082], [7.698, 5.417, 9.06], [4.136, 2.352, 11.95], [3.446, 7.667, 10.728], [1.988, 4.45, 20.693], [1.428, 9.132, 19.214], [7.413, 8.261, 21.069], [2.064, 0.236, 24.34], [0.994, 7.188, 19.598], [8.994, 3.087, 18.945], [3.813, 6.635, 24.772], [3.813, 9.442, 24.712], [7.312, 9.444, 24.72], [7.315, 1.385, 24.77], [3.814, 4.192, 24.717], [9.187, 8.373, 18.96], [7.512, 2.528, 15.982], [6.046, 3.119, 18.43], [9.054, 4.239, 22.764], [0.014, 1.645, 17.137], [9.062, 6.96, 22.956], [9.063, 0.238, 24.342], [5.562, 9.487, 22.758], [1.907, 3.541, 18.823], [5.286, 1.056, 19.707], [4.114, 2.641, 18.918], [9.664, 4.398, 16.233], [2.064, 5.487, 24.344], [2.52, 1.11, 19.016], [10.588, 5.438, 20.04], [9.052, 9.488, 22.758], [10.002, 0.431, 19.581], [7.311, 4.194, 24.726], [5.562, 4.238, 22.763], [5.565, 0.237, 24.344], [7.226, 5.209, 15.062], [8.942, 4.312, 20.63], [3.747, 9.454, 20.612], [3.813, 1.383, 24.77], [0.314, 2.823, 23.244], [9.557, 2.584, 15.505], [0.395, 2.095, 19.036], [2.061, 4.234, 22.762], [0.315, 3.056, 21.003], [3.815, 8.072, 23.241], [2.064, 1.708, 22.952], [5.564, 6.96, 22.959], [2.061, 9.483, 22.757], [5.779, 9.726, 20.628], [7.414, 7.41, 18.963], [0.311, 9.442, 24.71], [0.314, 6.635, 24.77], [3.667, 3.29, 20.755], [0.126, 8.115, 21.173], [0.314, 8.072, 23.24], [2.568, 5.544, 15.064], [7.314, 2.828, 23.247], [7.251, 1.802, 19.417], [7.315, 6.636, 24.772], [3.814, 2.824, 23.244], [3.979, 4.796, 17.841], [6.588, 3.533, 14.23], [0.315, 1.383, 24.769], [9.062, 5.489, 24.347], [5.566, 1.71, 22.958], [2.545, 6.299, 20.314], [9.155, 9.477, 20.714], [5.565, 5.488, 24.348], [9.064, 1.712, 22.956], [0.312, 4.193, 24.715], [10.357, 7.794, 16.054], [6.669, 0.624, 16.077], [7.492, 2.967, 21.088], [2.064, 6.957, 22.954], [7.625, 6.844, 17.13], [7.313, 8.077, 23.244], [2.821, 0.796, 14.823], [1.985, 0.857, 12.366], [2.433, 4.534, 16.885], [6.262, 7.811, 14.168], [6.115, 9.488, 14.925], [3.314, 2.696, 16.615], [9.852, 9.916, 17.34], [7.554, 4.589, 17.339], [1.642, 9.669, 16.753], [8.859, 0.236, 12.687], [7.72, 5.529, 19.6], [8.792, 1.859, 10.727], [8.678, 3.303, 13.817], [5.856, 8.622, 19.0], [9.96, 3.277, 11.987], [9.188, 6.207, 14.729], [7.622, 0.451, 17.806], [1.724, 7.976, 15.997], [7.538, 0.271, 20.71], [3.121, 9.796, 18.836], [4.795, 4.384, 14.594], [5.343, 1.837, 14.809]]}, "notes_on_the_results": {"known_limit": "Where our DFT code holds a lanthanide's 4f shell in the core, it uses pslibrary's PAW files with an added f projector. That projector was set by agreement with VASP, so a repeat in VASP isn't wholly independent. "}, "run_times": ["melt and quench of 2 cells with the learned potential PET-MAD, 64 runs (166 atoms): 2,149 to 7,914 s each on 4 vCPUs (AMD EPYC, Intel Xeon).", "r²SCAN relaxation in our DFT code, 128 runs (166 atoms): 129 to 959 s each on 16 vCPUs (AMD EPYC, Intel Xeon).", "HSE06 single point in our DFT code, 4 runs (166 atoms): 522 to 1,186 s each on 16 vCPUs (AMD EPYC, Intel Xeon)."]}